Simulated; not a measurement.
{"formula": "Ba5(BO3)3F", "space_group": "Pnma", "property": "the gap and the moments in a hybrid functional", "method": {"name": "a hybrid functional, starting from the crystal as relaxed in r²SCAN", "program": "dft", "settings": {"hybrid": "B3LYP"}, "run_in": "B3LYP", "as_run": ["The DFT code calculated the crystal as relaxed in r²SCAN, with no atom moved, in B3LYP, which has 20% exact exchange at every range, with parameters fitted to molecules."], "in_general": "Bands and any moments are made self-consistent in the hybrid from the ground state's magnetic order, with atoms held and without spin–orbit coupling. The less a crystal screens, the more exact exchange it needs. In our tests against 125 nonmagnetic solids' measured gaps, HSE06 was mostly nearer where PBE0 gave under 5 eV, which averaged 0.5 too wide. PBE0 was nearer above. Beyond 6.5 eV both fell short. The DFT code gives the levels and the moments, and our own scripts find the band edges among them."}, "notes": ["The DFT code calculated the crystal as relaxed in r²SCAN, with no atom moved, in B3LYP, which has 20% exact exchange at every range, with parameters fitted to molecules."], "structure": {"cell": {"a": 7.634, "b": 14.835, "c": 10.304}, "sites": [["Ba", "4c", 0.2125, 0.25, 0.021], ["Ba", "8d", 0.0258, 0.6103, 0.2525], ["Ba", "8d", 0.2463, 0.1194, 0.3739], ["B", "4c", 0.2212, 0.25, 0.6145], ["B", "8d", 0.1986, 0.0403, 0.0602], ["O", "4c", 0.067, 0.25, 0.5452], ["O", "4c", 0.2194, 0.25, 0.7493], ["O", "4c", 0.3801, 0.25, 0.5507], ["O", "8d", 0.0919, 0.0892, 0.1429], ["O", "8d", 0.2211, 0.0374, 0.6048], ["O", "8d", 0.2252, 0.0681, 0.9332], ["F", "4c", 0.3958, 0.25, 0.2356]], "relaxed_in": "r²SCAN", "starting_structure": "a measured one from the Crystallography Open Database"}, "values": {"band_gap_by_B3LYP_in_eV": 6.04}, "notes_on_the_results": {"notes": ["Band gap (B3LYP): 6.04 eV, direct, at Γ. r²SCAN's own gap is 4.63 eV, and direct."]}, "run_times": {"this_calculation": ["B3LYP single point with band energies (72 atoms, 4 k-points, bands at 6 k-points): 78 s on 32 vCPUs (AMD EPYC)."]}}